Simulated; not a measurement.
{"formula": "Cs3Am2Cl8", "space_group": "P-1", "property": "plasma frequency and Fermi velocity", "method": {"name": "r²SCAN+rVV10", "program": "The DFT code and BoltzTraP2 26.3.1", "known_error": "In our tests on 28 metals, its plasma frequencies missed the measured ones by 13% in the median and were mostly too high, most of all in the magnets Fe and FeSn, at 1.7 and 2.6 times the measured."}, "notes": ["BoltzTraP2 interpolated the bands from 676 irreducible k-points. The sums over the Fermi surface are at 300 K, without spin–orbit coupling. The plasma frequency is Drude's, unscreened. All electrons are taken to have one mean free path λ, which isn't calculated. Correlations that make electrons heavier are left out.", "In reality an actinide's 5f bands are much changed by spin–orbit coupling and by correlation, which are left out, so these figures are only a rough guide wherever those bands reach the Fermi level.", "These are the figures of the magnetic order that is given, and can change much with that order.", "The remaining notes are on the crystal's structure and ground state.", "Nearly all the compounds of Am from which the hull is built are copies of like elements' compounds, so a missing competing phase is likelier than usual.", "A partly filled 5f shell has several states in r²SCAN, and a calculation can end in one that is up to 0.1 eV per atom above the lowest, with another gap and another ranking of the magnetic orders. In our tests, r²SCAN's volumes for metals with moments on americium ran from 4 to 15% too large. In our tests against measurement, r²SCAN bound trivalent americium too weakly, by about 0.8 eV for each Am atom, and tetravalent by 0.4. So it can make americium divalent where it really isn't.", "The ground state's moments on americium are the spins alone, without the orbital moments that spin–orbit coupling brings. In trivalent americium, the usual kind, the orbital moment cancels the spin, so americium may really have no moment.", "DFT can miss strong correlation in the 5f bands of americium, so the real states at the Fermi level may be quite different.", "Without a U, r²SCAN+rVV10 can turn an insulating oxide or halide with moments into a metal.", "r²SCAN+rVV10 can give a metal moments that are too large, or that the real one lacks, and can choose the wrong order."], "caution": "Some of these results are doubtful; see the notes after them.", "structure": {"cell": {"a": 7.42, "b": 7.174, "c": 9.963, "alpha": 112.42, "beta": 91.63, "gamma": 109.46}, "sites": [["Cs", "1a", 0, 0, 0], ["Cs", "2i", 0.3983, 0.7586, 0.1741], ["Am", "2i", 0.2477, 0.484, 0.6071], ["Cl", "2i", 0.0614, 0.7744, 0.6365], ["Cl", "2i", 0.0864, 0.3504, 0.8158], ["Cl", "2i", 0.4735, 0.2396, 0.4976], ["Cl", "2i", 0.5397, 0.7449, 0.8517]], "relaxed_in": "r²SCAN+rVV10", "starting_structure": "a guess, made by putting other elements into another crystal's structure, with its cell estimated from like compounds, by learned potentials and a fit to DFT's volumes"}, "values": {"plasma_frequency_eV": 0.29, "rms_fermi_velocity_1e5_m_per_s": 0.44, "resistivity_times_mean_free_path_1e-16_ohm_m2": 282, "lowest_plasma_frequency_eV": 0.03, "highest_plasma_frequency_eV": 0.49, "resistivity_times_mean_free_path_along_best_axis_1e-16_ohm_m2": 95.7, "resistivity_times_mean_free_path_along_worst_axis_1e-16_ohm_m2": null, "spin_polarisation_of_current_percent": 100}, "ground_state": {"method": "r²SCAN+rVV10", "program": "dft", "energy_above_hull_meV_per_atom": 35, "magnetic_order": "ferromagnetic", "kind_of_order_is_decided_in_this_method": false}, "notes_on_the_results": {"notes": ["The plasma frequency is 0.49 eV along a, 0.04 at 17° from [011] and 0.03 at 19° from [01−1], with a root mean square of 0.29.", "The resistivity times λ is 95.7 × 10⁻¹⁶ Ω m² along a, 8700 at 19° from [011] and 13000 at 15° from [01−1], with a harmonic mean of 282. A product of over 999 isn't given as a value, since it is only rough, and the k-mesh's noise can make it far too low.", "The mean plasma frequency is 0.29 eV for the majority spin and 0.00 eV for the minority spin, which add in squares. In these sums the two spins have 0.56 and 0.00 states per eV and atom. With one relaxation time, the current's spin polarisation is 100%, in favour of the majority spin.", "A plasma frequency under 0.2 eV may be mostly the k-mesh's noise.", "The remaining notes are on the crystal's structure and ground state.", "The crystal's relaxation moved far from the starting structure.", "The magnetic order is undecided, since the lowest states are too close to rank with confidence.", "Spin–orbit coupling takes the ground state's density of states at the Fermi level from 0.57 to 0.69 per eV per atom."]}, "run_times": {"this_property": ["r²SCAN+rVV10 single point with band energies, 6 runs (13 atoms, 224 k-points, spin-polarised): from 2.0 min (bands at 85 k-points) to 7.8 min (bands at 338 k-points) on 16 vCPUs, summing to 31 min.", "BoltzTraP2, band interpolation and Boltzmann transport, 3 runs (13 atoms): from 2 s (6 bands, 85 irreducible k-points) to 5 s (7 bands, 676 irreducible k-points) on 4 vCPUs (AMD EPYC), summing to 10 s.", "Together these used 8.3 vCPU-hours."]}}